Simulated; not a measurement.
{"property": "binding of a point defect to a dislocation", "host": "GaP", "host_structure": "zinc-blende", "dislocation": "Lomer edge dislocation", "burgers_vector": "1/2⟨110⟩, 3.86 Å long", "line": "⟨110⟩", "glide_plane": "{001}", "core": "P core", "form": "5/7 ring (rings as seen along the line)", "defect": "Sn in place of Ga", "series": ["Substitutes for Ga, and its vacancy, at the Lomer edge dislocation (P core) in GaP, by defect", "Sn in place of Ga at the dislocations of GaP, by dislocation"], "definition": "The defect's energy in the perfect crystal less that at its best place found at the core, each over the same cell without it, so that a positive value means attraction. The defect is defined by the atoms added and removed, and may take any shape. The main value has the Fermi level at the middle of each method's own gap, and on each side the charge that HSE06 makes stable there, among those found. The cores' own bands keep their filling.", "cell": "A periodic cell of 560 atoms, 15.4 Å long along the line, has two straight dislocations of opposite sign. Each lies 19 Å from the nearest other, and the cell was strained to cancel its mean stress, except along the line. The two cores are chemically unlike, and can carry opposite charges, which shifts each one's electrostatic potential. One dislocation takes the defect.", "method": "Plane-wave PAW DFT in our DFT code, at 0 K, with no vibrations or spin–orbit coupling. Every run has a cutoff of 330 eV (the middle of its fade, and below the program's default for many elements) and Gaussian smearing of 0.01 eV. r²SCAN relaxed the structures, at its own lattice. The values in HSE06 and a dielectric-dependent r²SCAN hybrid (10.7% exact exchange, which is 1/ε∞ in r²SCAN) are single points on those. Each supercell's energy follows our DFT code's search for lower electronic states, magnetic ones included. The reference is a perfect supercell of 576 atoms with the same length along the line. Forces are under 0.02 eV/Å, at the k-point (¼, ¼, ¼). Charged cells have Kumagai and Oba's correction, with r²SCAN's static permittivity (a mean of 11.4), and the two cells are aligned by the potential at the atoms farthest from the cores. A charge counts only where our own test finds its carriers bound to the defect, and not spread through the cell or along a core. A carrier that only a hybrid's own relaxation would trap is missed.", "search": "At the core the learned potential PET-MAD made 56 relaxations, from unlike sites and from random leaps. At each charge of the main search another learned potential relaxed 35 starts. DFT relaxed 22 structures: the lowest of those and some sites picked for their strain or bonding, and at other charges its own lowest and some with a bond opened. The perfect crystal was searched likewise, with 4 in DFT.", "known_errors": "This kind of calculation missed its small check against measurements. In Si, r²SCAN binds neutral O 44% and neutral B 90% more strongly than measured, and neutral Au 53% more weakly, though measurements average over sites. A weaker check of sites, mostly against images of nitride alloys, passed with 9 of 10: in eight cases in GaN, AlN and diamond (four from one experiment) r²SCAN puts the solute on the observed side of the core, as its size alone would, and in GaN it picks the dislocation that gathers more Al, but not the one that gathers more Mg. Binding energies in other hosts, and the charge levels, are unchecked. In 15 repeats, a cell with 1.8 times the atoms changed r²SCAN's binding by 0.025 eV (3%) on average, and by up to 0.08 eV (20%) for a charged dopant in GaAs. In 5, a longer line changed it by 0.016 eV (1%) on average. In 29 random cases, two searches from different seeds, one twice as wide and neither with exchanges of atoms, gave main values within 0.05 eV in 25. For a vacancy and an interstitial in SiC they differed by 0.6 and 0.7 eV (19 and 66%). In 6 cases the energy at some charge differed by over 0.1 eV, so the other charges and the levels are less sure. On 67 bindings in 14 semiconductors, r²SCAN in VASP differed by 0.024 eV (2%) on average, and at most by 0.18 eV (43%), for Cu in InP. That leaves out five in which VASP ended in another spin state, and those in which it gave no value. In 58 tests of r²SCAN, PBEsol and RPBE on small cells, these settings gave forces within 0.5% of those at 600 eV with the default cores.", "doubts": ["Some of these results are doubtful; see the notes after them."], "charge": {"at_the_core": 0, "in_the_perfect_crystal": 1}, "binding_energy_eV": {"r²SCAN": 0.33, "HSE06": 0.11, "dielectric-dependent r²SCAN hybrid": 0.27}, "by_charge": {"+1": {"r²SCAN at the core": "4 P at 2.45–2.57 Å, 0.0 μB", "r²SCAN in the perfect crystal": "4 P at 2.50 Å, 0.0 μB"}, "0": {"r²SCAN at the core": "4 P at 2.61–2.78 Å, 1.0 μB", "r²SCAN in the perfect crystal": "leaves electrons in a band"}, "−1": {"r²SCAN at the core": "4 P at 2.68–2.84 Å, 0.0 μB", "r²SCAN in the perfect crystal": "leaves electrons in a band"}, "−2": {"r²SCAN at the core": "4 P at 2.70–2.85 Å, 1.0 μB, but not stable while the clean core is neutral, so the core itself may hold these carriers", "r²SCAN in the perfect crystal": "not calculated"}, "−3": {"r²SCAN at the core": "4 P at 2.69–2.87 Å, 2.0 μB, but not stable while the clean core is neutral, so the core itself may hold these carriers", "r²SCAN in the perfect crystal": "not calculated"}}, "charge_levels": {"about": "Transitions between the charges that count, in eV above the perfect crystal's valence edge, so with no shallow, hydrogen-like ones. HSE06 has only the charges that r²SCAN makes stable, or nearly so, in or near its gap, at the core or in the crystal. The core's are given only within the window in which the clean core stays neutral, as judged by the clean array's bands and by opening a bond to trap two carriers.", "r²SCAN": {"crystal's_gap": 1.85, "in_the_perfect_crystal": "none found", "window": [0.34, 1.14], "at_the_core": {"+1/0": 0.63, "0/−1": 0.89}, "binding_eV_with_the_Fermi_level_at_the_window's_ends": [0.04, 0.8]}, "HSE06": {"crystal's_gap": 2.23, "in_the_perfect_crystal": "none found", "window": [0.37, 1.59], "at_the_core": {"+1/0": 1.05, "0/−1": 1.16}, "binding_eV_with_the_Fermi_level_at_the_window's_ends": [0.04, 1.01]}}, "by_place": {"about": "r²SCAN's binding at each unlike place that it relaxed, with the charge +1 there and in the perfect crystal. ", "columns": ["x from the core's middle (Å)", "y", "the clean site's volume (% over the crystal's)", "nearest atoms", "binding (eV)"], "rows": [[-9.0, 1.8, 1.0, "4 P at 2.45–2.57 Å"], [9.5, 7.3, 0.0, "4 P at 2.47–2.51 Å", -0.01, "between the dislocations"], [6.6, -0.9, 2.2, "4 P at 2.48–2.59 Å"], [0.0, -3.4, 18.0, "4 P at 2.55–2.66 Å"], [4.2, -3.6, 5.6, "4 P at 2.52–2.59 Å"], [2.6, -0.8, 7.6, "4 P at 2.51–2.62 Å"], [0.0, 5.1, -8.8, "4 P at 2.42–2.44 Å"]]}, "structures_in_r²SCAN": {"about": "Of the main states. Atoms are given in Å from the guest, with z along the line, and at the core y normal to {001}. The crystal's nearest neighbours are 2.36 Å apart. A Löwdin charge depends on its basis, and suits only a comparison of the two places.", "clean_core": {"period_ang": 3.86, "in_7.71_ang_of_line": {"rings_of_3_4_5_or_7_atoms": {"5": 4, "7": 4}, "atoms_without_their_four_usual_neighbours": {"P bonded to 3 Ga and 1 P": 4}}, "shortest_and_longest_bonds_ang": {"Ga–P": [2.26, 2.55], "P–P": [2.24, 2.24]}, "least_and_greatest_bond_angle_deg": [94, 128]}, "at_the_core": {"ang_from_the_core's_middle": 3.3, "side": "away from the extra half-plane (stretched)", "clean_site's_Voronoi_volume_percent_over_the_crystal's": 18.0, "clean_site's_neighbours": {"P": 4}, "nearest_atoms": "4 P at 2.61–2.78 Å", "ang_off_its_site": 0.19, "host_atoms_that_moved_over_0.3_bonds": 0, "Lowdin_charge_e": 0.39, "moment_added_to_the_cell_muB": 1.0, "guest's_Hirshfeld_moment_muB": 0.21, "atoms": ["Sn 0.00 0.00 0.00", "P 0.00 -1.70 1.98", "P 0.00 -1.69 -1.99", "P 2.51 1.20 0.00", "P -2.51 1.20 0.00", "Ga 0.00 -0.19 3.86", "Ga 0.00 -0.19 -3.86", "Ga 2.67 2.50 1.95", "Ga -2.67 2.50 1.95", "Ga 2.67 2.50 -1.95", "Ga -2.67 2.50 -1.95", "Ga 2.00 -3.11 1.93", "Ga -2.00 -3.11 1.93", "Ga -2.00 -3.11 -1.93", "Ga 2.00 -3.11 -1.94"]}, "in_the_perfect_crystal": {"nearest_atoms": "4 P at 2.50 Å", "ang_off_its_site": 0.0, "host_atoms_that_moved_over_0.3_bonds": 0, "Lowdin_charge_e": 0.58, "moment_added_to_the_cell_muB": 0.0, "charge_correction_eV": 0.07, "atoms": ["Sn 0.00 0.00 0.00", "P 1.18 -0.83 -2.04", "P 1.18 -0.83 2.04", "P -2.35 -0.83 0.00", "P 0.00 2.50 0.00", "Ga -0.02 0.01 -3.91", "Ga -0.02 0.01 3.91", "Ga -3.38 0.01 -1.97", "Ga -3.38 0.01 1.97", "Ga -1.14 3.18 1.97", "Ga -1.14 3.18 -1.97", "Ga 2.28 3.18 0.00", "Ga 3.40 0.01 -1.94", "Ga -2.24 -3.21 0.00", "Ga 1.12 -3.21 -1.94", "Ga 1.12 -3.21 1.94", "Ga 3.40 0.01 1.94"]}}, "notes_on_the_results": {"doubts": ["So whatever happens over about 5 Å from a core may owe more to the cell than to a lone dislocation."]}, "run_times": ["r²SCAN relaxation of the host alone in the dipole's cell, with a search for lower electronic states, in our DFT code (560 atoms): 37 s on one H200.", "a search of a defect's sites and shapes, with the learned potential PET-MAD, 2 runs (560 to 576 atoms): 151 to 171 s each on 16 vCPUs (AMD EPYC, Intel Xeon).", "r²SCAN relaxation of the defect in the dipole's cell, with a search for lower electronic states, in our DFT code, 22 runs (560 atoms): 38 to 300 s each on one H100.", "relaxations with a learned potential, and not DFT, 8 runs (560 to 576 atoms): 4 to 11 s each on one shared H100.", "HSE06 single point of the defect in the dipole's cell, with a search for lower electronic states, in our DFT code, 5 runs (560 atoms): 82 to 203 s each on one H100.", "HSE06 single point of the host alone in the dipole's cell, with a search for lower electronic states, in our DFT code (560 atoms): 84 s on one H200.", "r²SCAN relaxation of carriers that the clean core traps, in the dipole's cell, with a search for lower electronic states, in our DFT code, 2 runs (560 atoms): 68 to 69 s each on one H200.", "dielectric-dependent r²SCAN hybrid single point of the defect in the dipole's cell, with a search for lower electronic states, in our DFT code (560 atoms): 122 s on one H100.", "dielectric-dependent r²SCAN hybrid single point of the host alone in the dipole's cell, with a search for lower electronic states, in our DFT code (560 atoms): 104 s on one H200.", "r²SCAN relaxation of the host alone in the perfect supercell, with a search for lower electronic states, in our DFT code (576 atoms): 35 s on one H200.", "r²SCAN relaxation of the defect in the perfect supercell, with a search for lower electronic states, in our DFT code, 4 runs (576 atoms): 42 to 102 s each on one H200.", "HSE06 single point of the defect in the perfect supercell, with a search for lower electronic states, in our DFT code (576 atoms): 82 s on one H200.", "HSE06 single point of the host alone in the perfect supercell, with a search for lower electronic states, in our DFT code (576 atoms): 79 s on one H200.", "dielectric-dependent r²SCAN hybrid single point of the defect in the perfect supercell, with a search for lower electronic states, in our DFT code (576 atoms): 114 s on one H200.", "dielectric-dependent r²SCAN hybrid single point of the host alone in the perfect supercell, with a search for lower electronic states, in our DFT code (576 atoms): 112 s on one H200."]}